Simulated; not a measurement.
{"formula": "V5Zn2", "space_group": "I4/mmm", "property": "magnetocrystalline anisotropy and orbital moments", "method": {"name": "r²SCAN with spin–orbit coupling, in the projected form, by second variation, summed by tetrahedra", "program": "dft", "known_error": "On 20 ferromagnetic metals in our tests, given their measured structures and orders, it had the measured easy direction for 16 and the anisotropy constant within a factor of two for 10, but another order can reverse its sign. r²SCAN has no unique form for spins that can tilt. On 60 random magnets with small cells, in the DFT code but with smearing, older PAW data and coarser k-meshes, the spin–orbit part in its multicollinear form, which we trust less, differed from the projected form's by a median of 21%, and had the other sign for 6. In the projected form, second variation came within 10% of self-consistent runs for 56 of the 58 of those that had both."}, "notes": ["In the calculated order, spins are opposed in all of the V1–V2 pairs at 2.87 Å and in all of the V1–V1 pairs at 3.04 Å. An element's sites are numbered as they come in the structure. The real crystal's pattern can be another.", "The anisotropy is for 0 K, and includes the dipolar energy. We haven't tested the orbital moments against measurements.", "The remaining notes are on the crystal's structure and ground state.", "r²SCAN can give a metal moments that are too large, or that the real one lacks, and can choose the wrong order.", "r²SCAN's large moments on V made several metals' volumes over 5% too large in our tests."], "caution": "The crystal's structure or ground state is in some doubt; see the notes after the results.", "values": {"anisotropy_constant_MJ_per_m3": 0.036, "anisotropy_energy_meV_per_magnetic_atom": 0.0074, "easy_axis": "[110]", "hard_axis": "[1 −1 0]", "direction_is_clear_of_the_k_point_error": true, "orbital_moments_μB": {"spins along [110]": {"V1": -0.013, "V2": -0.026}, "spins along c": {"V1": -0.013, "V2": -0.023}}}, "structure": {"cell": {"a": 3.04, "c": 21.13}, "sites": [["V", "2a", 0, 0, 0], ["V", "4e", 0, 0, 0.1356], ["V", "4e", 0, 0, 0.4292], ["Zn", "4e", 0, 0, 0.2856]], "relaxed_in": "r²SCAN", "starting_structure": "a calculated one from the Alexandria database"}, "ground_state": {"method": "r²SCAN", "program": "dft", "energy_above_hull_meV_per_atom": null, "magnetic_order": "antiferromagnetic"}, "notes_on_the_results": {"notes": ["Spin–orbit coupling is added to the collinear state by second variation. In r²SCAN the spin moments within atomic spheres are V1 ±1.06, V2 ±1.71, V3 ±0.07 μB.", "The easiest direction is [110]. Spins along c cost 0.0074 meV per magnetic atom more, and along [1 −1 0], the hardest, 0.0135. The barrier between the first two is K = 0.0365 MJ/m³, to within about 0.0033 from the k-points and how they are summed. The order has less symmetry than the crystal, and this is for the domain whose spins are reversed by the shortest step along [1 −1 1] and kept by that along [111].", "In meV per magnetic atom, the energy along c less that along [110] is made of +0.0114 from spin–orbit coupling in second variation with smearing, +0.0011 from removing the smearing and −0.0051 from the dipolar fields between the atoms (without a sample's shape). Half the change in each element's spin–orbit energy is V +0.0134, Zn −0.0020. That splits what two elements cause together equally between them, and would add up to the first part if second order were exact.", "Orbital moments are means over a site's atoms, projected on orthogonalised (Löwdin) atomic orbitals, in second variation, and positive where parallel to the atom's spin.", "The dipolar part is summed over the spin density of the run without spin–orbit coupling. It leaves out each atom's field on itself, taking an atom to be all the points that lie nearest to it. With touching spheres as the atoms, it would be −0.0053 meV per magnetic atom, in place of −0.0051.", "In its projected form, r²SCAN sees the spin density only along the direction that is being tested, so a tilt of the spins away from that direction has no exchange field.", "The finest k-mesh has 1,944 points. The directions' energies are summed on it by tetrahedra, which have no smearing but converge more slowly with the k-mesh. The density, the spin and orbital moments and the elements' shares have a Gaussian smearing of 0.1 eV. The PAW data and the cutoff, of 429 eV, are the defaults of the DFT code.", "The remaining notes are on the crystal's structure and ground state.", "In its magnetic order, a distortion strains the crystal by up to 0.2%, which is averaged out in the structure that is given.", "The energy above the hull isn't given."]}, "run_times": {"this_property": ["r²SCAN single point (14 atoms, 243 k-points, spin-polarised): 12 s on 8 vCPUs (Intel Xeon).", "NumPy and SciPy, dipolar sum over the spin density: 2 s on 8 vCPUs (Intel Xeon).", "r²SCAN single point with force-theorem magnetic anisotropy, continued from the converged state (14 atoms, 243 k-points, 1,944-point k-mesh for the non-self-consistent bands, spin-polarised): 2.9 min on 8 vCPUs (Intel Xeon).", "Together these used 25 vCPU-minutes."]}}